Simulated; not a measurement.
{"formula": "Rb2TeI4", "space_group": "I4/mmm", "property": "Bader charges", "method": {"name": "r²SCAN+rVV10, with Bader's analysis of the density", "program": "our DFT code", "known_error": "In our tests on over 100 crystals, our DFT code's and VASP's mean charges of an element differed by 0.01 e in the median, and by about 0.3 e at most, in perchlorates, where our DFT code's match a calculation with all the electrons."}, "notes": ["A Bader charge is not an oxidation state: in a salt it's usually smaller, and in an alloy it also counts how the atoms share the space.", "Our own script averages the atoms' charges, and gives any maximum of the density on a bond between two like atoms of a non-metal or metalloid to those atoms.", "The values leave out spin–orbit coupling.", "The remaining notes are on the crystal's structure and ground state.", "The gap of a halide in r²SCAN+rVV10 is typically 25 to 35% too narrow, by our tests."], "structure": {"cell": {"a": 8.342, "c": 9.216}, "sites": [["Rb", "4d", 0, 0.5, 0.25], ["Te", "2a", 0, 0, 0], ["I", "8h", 0.2529, 0.2529, 0]], "relaxed_in": "r²SCAN+rVV10", "starting_structure": "a calculated one from the Alexandria database"}, "values": {"mean_charges_e": {"Rb": 0.83, "Te": 0.38, "I": -0.51}, "mean_basin_volumes_Å3": {"Rb": 29.6, "Te": 40.1, "I": 52.3}}, "ground_state": {"method": "r²SCAN+rVV10", "program": "our DFT code", "energy_above_hull_meV_per_atom": 31, "magnetic_order": "none"}, "notes_on_the_results": {"notes": ["The basins leave out 4% of the cell, where the density is under 0.001 electrons per bohr³."]}, "run_times": {"this_property": ["Our DFT code, r²SCAN+rVV10 single point with Bader charges (7 atoms, 5×5×5 k-mesh): 51 s on 4 vCPUs (Intel Xeon)."]}}